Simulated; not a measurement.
{"material": "amorphous Al₀.₇Y₀.₃O₁.₅ on 3C-SiC", "family": "amorphous insulators on silicon, germanium and other cubic channels", "design": {"channel": "3C-SiC", "host": "Al", "guest": "Y", "share": 0.3, "nitrogen": 0}, "what": "one periodic stack of amorphous Al₀.₇Y₀.₃O₁.₅ and 3C-SiC(001), with two interfaces", "formula": "Al25Y11C60O74Si70", "method": "A stack is periodic, with two abrupt interfaces on 3C-SiC(001), and has no native oxide, interlayer, hydrogen or fixed charge. Both of the channel's faces end in Si. The insulator has just enough extra anions to take the electrons of the faces' cut bonds. The insulator was melted and quenched between the faces by the learned potential PET-MAD, with every mass set to 25 u, under restraints that keep the channel whole, its back bonds free of anions, the anions apart and the film unpolarised. Then r²SCAN relaxed it for up to about eight steps at one k-point, with the channel's inner planes held, and lined up the two sides by the potentials at their atoms. The insulator's edges are medians over 6 cells of the glass alone, which PET-MAD quenched and r²SCAN relaxed. They are from PBE0 with 1/ε∞ of exact exchange, in one snapshot of PET-MAD's zero-point and 300 K vibrations. The channel's edges are HSE06's at r²SCAN's lattice, with the valence edge raised as spin–orbit coupling raises r²SCAN's. The code is our DFT code, but for the channel's lattice and spin–orbit shift and the glass's ε∞, which are VASP's.", "check_against_measurements": {"summary": "This method failed its check, against internal photoemission from one group on 12 channels and photoemission from seven groups on silicon. Between channels, a change in the insulator's conduction edge over the channel's valence edge was 0.68 eV off (root mean square), where 0.5 was allowed and predicting no change gives 0.70. A change of insulator was 0.69 eV off for electrons, against 0.64, and 0.87 for holes, against 0.92. Without silica, both were about twice as far off as predicting no change. Against internal photoemission, the conduction edges of insulators other than silica lay 0.5 eV too low on silicon, on average, and 0.5 eV too high on germanium. Barriers for holes were 0.7 eV too high on average, and Al₂O₃'s and HfO₂'s on silicon 0.9 to 2.3 eV too high. Nine of the alloy channels weren't compared, SiGe among them. The channel's gap, which the barrier for electrons subtracts, is unchecked, as are the density, the permittivity and the bonds.", "properties": {}}, "caveats": ["The potential feels no long-range field, and it sets where the ions near the interface end up, and so the interface's dipole. Melting eight pairs again in r²SCAN moved their mean barriers by up to 0.7 eV, and the standard errors leave that out.", "A stack has a gap if r²SCAN gives it over 0.3 eV at its one k-point. The others are averaged in, and the mean is unsound if they are the majority.", "By our own rule, a cell is partly crystallised if its cations' strongest Bragg peak is over half a perfect crystal's. Glassy ones have 0.15 to 0.4 of it, and some lie between.", "The hybrid's gaps of these glasses can miss those of real films by about 2 eV either way. Silica's is 9.9 eV against a measured 8.9 (Afanas'ev and Stesmans, 2000)."], "this_stack": {"electron_barrier_ev": 2.025, "hole_barrier_ev": 2.332, "r2scan_gap_at_one_k_point_ev": 2.658}, "mean_of_all_stacks": {"electron_barrier_ev": 2.552, "hole_barrier_ev": 1.806, "percent_with_a_gap": 100.0}, "partly_crystallised": false, "strongest_bragg_peak_of_the_cations": 0.268, "mean_atom_of_the_channel_faces": {"bonds_to_insulator_anions": 2.0, "bonds_to_insulator_cations": 0.0, "bonds_along_the_face": 0.0, "share_with_under_four_bonds": 0.0}, "largest_force_left_ev_angstrom": 0.035, "quench_ps": 14.1, "structure_from_learned_potential": {"lattice_angstrom": [[8.708, 4.354, 0.0], [-4.354, 8.708, 0.0], [0.0, 0.0, 30.172]], "sites_fractional": [["Si", 0.9753, 0.9966, 0.4326], ["Si", 0.3277, 0.1156, 0.438], ["Si", 0.1665, 0.4026, 0.4393], ["Si", 0.5277, 0.4967, 0.4378], ["Si", 0.4287, 0.7994, 0.4394], ["Si", 0.7045, 0.9005, 0.424], ["Si", 0.6156, 0.202, 0.427], ["Si", 0.8891, 0.2943, 0.4274], ["Si", 0.8023, 0.601, 0.4265], ["Si", 0.0736, 0.7051, 0.4334], ["C", 0.2496, 0.2564, 0.4026], ["C", 0.3508, 0.9489, 0.4035], ["C", 0.4517, 0.6456, 0.4019], ["C", 0.5554, 0.3542, 0.3961], ["C", 0.6536, 0.0513, 0.3921], ["C", 0.7502, 0.7483, 0.3919], ["C", 0.8491, 0.448, 0.3937], ["C", 0.9457, 0.1467, 0.3943], ["C", 0.0421, 0.8533, 0.396], ["C", 0.1439, 0.5531, 0.4], ["Si", 0.1017, 0.1991, 0.362], ["Si", 0.1996, 0.9003, 0.3633], ["Si", 0.2991, 0.5996, 0.3637], ["Si", 0.3993, 0.3041, 0.3623], ["Si", 0.4974, 0.9996, 0.3607], ["Si", 0.5963, 0.6973, 0.3601], ["Si", 0.6998, 0.4008, 0.3587], ["Si", 0.8016, 0.1, 0.3576], ["Si", 0.9004, 0.8008, 0.3583], ["Si", 0.0011, 0.5003, 0.36], ["C", 0.15, 0.05, 0.3247], ["C", 0.45, 0.15, 0.3247], ["C", 0.35, 0.45, 0.3247], ["C", 0.65, 0.55, 0.3247], ["C", 0.55, 0.85, 0.3247], ["C", 0.85, 0.95, 0.3247], ["C", 0.75, 0.25, 0.3247], ["C", 0.05, 0.35, 0.3247], ["C", 0.95, 0.65, 0.3247], ["C", 0.25, 0.75, 0.3247], ["Si", 0.0, 0.0, 0.2886], ["Si", 0.3, 0.1, 0.2886], ["Si", 0.2, 0.4, 0.2886], ["Si", 0.5, 0.5, 0.2886], ["Si", 0.4, 0.8, 0.2886], ["Si", 0.7, 0.9, 0.2886], ["Si", 0.6, 0.2, 0.2886], ["Si", 0.9, 0.3, 0.2886], ["Si", 0.8, 0.6, 0.2886], ["Si", 0.1, 0.7, 0.2886], ["C", 0.25, 0.25, 0.2525], ["C", 0.35, 0.95, 0.2525], ["C", 0.45, 0.65, 0.2525], ["C", 0.55, 0.35, 0.2525], ["C", 0.65, 0.05, 0.2525], ["C", 0.75, 0.75, 0.2525], ["C", 0.85, 0.45, 0.2525], ["C", 0.95, 0.15, 0.2525], ["C", 0.05, 0.85, 0.2525], ["C", 0.15, 0.55, 0.2525], ["Si", 0.1, 0.2, 0.2165], ["Si", 0.2, 0.9, 0.2165], ["Si", 0.3, 0.6, 0.2165], ["Si", 0.4, 0.3, 0.2165], ["Si", 0.5, 1.0, 0.2165], ["Si", 0.6, 0.7, 0.2165], ["Si", 0.7, 0.4, 0.2165], ["Si", 0.8, 0.1, 0.2165], ["Si", 0.9, 0.8, 0.2165], ["Si", 1.0, 0.5, 0.2165], ["C", 0.15, 0.05, 0.1804], ["C", 0.45, 0.15, 0.1804], ["C", 0.35, 0.45, 0.1804], ["C", 0.65, 0.55, 0.1804], ["C", 0.55, 0.85, 0.1804], ["C", 0.85, 0.95, 0.1804], ["C", 0.75, 0.25, 0.1804], ["C", 0.05, 0.35, 0.1804], ["C", 0.95, 0.65, 0.1804], ["C", 0.25, 0.75, 0.1804], ["Si", 0.0, 0.0, 0.1443], ["Si", 0.3, 0.1, 0.1443], ["Si", 0.2, 0.4, 0.1443], ["Si", 0.5, 0.5, 0.1443], ["Si", 0.4, 0.8, 0.1443], ["Si", 0.7, 0.9, 0.1443], ["Si", 0.6, 0.2, 0.1443], ["Si", 0.9, 0.3, 0.1443], ["Si", 0.8, 0.6, 0.1443], ["Si", 0.1, 0.7, 0.1443], ["C", 0.25, 0.25, 0.1082], ["C", 0.35, 0.95, 0.1082], ["C", 0.45, 0.65, 0.1082], ["C", 0.55, 0.35, 0.1082], ["C", 0.65, 0.05, 0.1082], ["C", 0.75, 0.75, 0.1082], ["C", 0.85, 0.45, 0.1082], ["C", 0.95, 0.15, 0.1082], ["C", 0.05, 0.85, 0.1082], ["C", 0.15, 0.55, 0.1082], ["Si", 0.1007, 0.2045, 0.0725], ["Si", 0.1975, 0.9027, 0.0741], ["Si", 0.2964, 0.5997, 0.0698], ["Si", 0.4028, 0.3008, 0.0696], ["Si", 0.5019, 0.9983, 0.0736], ["Si", 0.5998, 0.6994, 0.0735], ["Si", 0.696, 0.3998, 0.0708], ["Si", 0.7975, 0.1022, 0.0723], ["Si", 0.8993, 0.8016, 0.0734], ["Si", 0.003, 0.5032, 0.0706], ["C", 0.1483, 0.0529, 0.0384], ["C", 0.4546, 0.1436, 0.036], ["C", 0.3515, 0.4495, 0.0276], ["C", 0.6477, 0.5542, 0.0366], ["C", 0.5497, 0.8485, 0.038], ["C", 0.8493, 0.9516, 0.038], ["C", 0.7442, 0.2484, 0.033], ["C", 0.0558, 0.3523, 0.0326], ["C", 0.9486, 0.6564, 0.0363], ["C", 0.2424, 0.7576, 0.037], ["Si", 0.9936, 0.0168, 0.0032], ["Si", 0.3031, 0.0857, 0.0048], ["Si", 0.2062, 0.3727, 0.9905], ["Si", 0.5023, 0.5367, 0.9952], ["Si", 0.3936, 0.8111, 0.0041], ["Si", 0.7049, 0.8851, 0.0032], ["Si", 0.6028, 0.1665, 0.9954], ["Si", 0.8981, 0.3047, 0.0004], ["Si", 0.7996, 0.5984, 0.0013], ["Si", 0.0857, 0.7356, 0.0007], ["O", 0.9059, 0.9807, 0.6584], ["O", 0.0702, 0.5597, 0.6373], ["Al", 0.8882, 0.979, 0.5965], ["Al", 0.9904, 0.4054, 0.6177], ["O", 0.3633, 0.0615, 0.644], ["Al", 0.8872, 0.451, 0.7678], ["O", 0.1113, 0.6396, 0.9602], ["Y", 0.069, 0.0103, 0.7878], ["O", 0.5278, 0.4921, 0.7478], ["O", 0.1846, 0.8605, 0.6389], ["O", 0.6395, 0.0955, 0.624], ["Y", 0.0568, 0.1752, 0.5323], ["O", 0.274, 0.1189, 0.489], ["O", 0.473, 0.4329, 0.4835], ["O", 0.0562, 0.3878, 0.5638], ["O", 0.1603, 0.0032, 0.7196], ["O", 0.045, 0.052, 0.4754], ["O", 0.6719, 0.5635, 0.4568], ["O", 0.3477, 0.9496, 0.9755], ["Al", 0.1323, 0.5656, 0.9102], ["O", 0.2579, 0.2128, 0.9724], ["O", 0.4571, 0.3797, 0.8793], ["O", 0.9469, 0.3551, 0.8148], ["O", 0.3643, 0.9785, 0.7864], ["O", 0.996, 0.4674, 0.7171], ["Al", 0.377, 0.0814, 0.5341], ["O", 0.8556, 0.454, 0.9762], ["Al", 0.5212, 0.9655, 0.6417], ["Al", 0.1333, 0.686, 0.7534], ["Y", 0.787, 0.2259, 0.6694], ["O", 0.8403, 0.1386, 0.567], ["O", 0.5525, 0.0506, 0.5385], ["O", 0.2163, 0.4582, 0.4865], ["Al", 0.0697, 0.915, 0.6799], ["O", 0.933, 0.6438, 0.4564], ["O", 0.3448, 0.4577, 0.5729], ["O", 0.7954, 0.6657, 0.6753], ["Al", 0.7627, 0.8938, 0.8055], ["Al", 0.8518, 0.4495, 0.8547], ["O", 0.7761, 0.3336, 0.7368], ["O", 0.019, 0.3345, 0.4587], ["O", 0.2703, 0.6243, 0.723], ["Y", 0.2847, 0.6671, 0.6238], ["O", 0.6606, 0.0192, 0.9746], ["Al", 0.1156, 0.2996, 0.8124], ["Al", 0.9641, 0.6094, 0.6816], ["O", 0.0257, 0.7607, 0.7099], ["O", 0.2886, 0.3469, 0.6937], ["Al", 0.1108, 0.3252, 0.706], ["Y", 0.378, 0.0851, 0.7233], ["Al", 0.2302, 0.0028, 0.603], ["Y", 0.7573, 0.8608, 0.7099], ["Y", 0.3654, 0.8335, 0.8431], ["O", 0.1494, 0.7798, 0.4728], ["Al", 0.6002, 0.3642, 0.9148], ["Al", 0.2444, 0.7868, 0.52], ["Al", 0.0085, 0.7048, 0.8315], ["O", 0.9839, 0.576, 0.8737], ["Y", 0.2869, 0.2261, 0.8929], ["O", 0.026, 0.2695, 0.6568], ["Al", 0.609, 0.6067, 0.7883], ["O", 0.5571, 0.9504, 0.6983], ["O", 0.4856, 0.1513, 0.4548], ["O", 0.3112, 0.9183, 0.5543], ["O", 0.0606, 0.0093, 0.581], ["O", 0.1228, 0.2414, 0.7574], ["O", 0.5054, 0.804, 0.6148], ["O", 0.1312, 0.1474, 0.8429], ["O", 0.8103, 0.4125, 0.6277], ["O", 0.5454, 0.2345, 0.951], ["O", 0.5715, 0.3151, 0.5708], ["Al", 0.5012, 0.4544, 0.5402], ["O", 0.6169, 0.9582, 0.8292], ["O", 0.581, 0.8593, 0.4572], ["O", 0.8501, 0.9872, 0.7618], ["O", 0.0408, 0.8817, 0.9753], ["O", 0.9491, 0.1584, 0.9751], ["O", 0.3983, 0.0556, 0.8682], ["O", 0.4326, 0.6795, 0.9746], ["O", 0.5554, 0.2643, 0.6895], ["O", 0.5116, 0.2078, 0.7782], ["O", 0.1606, 0.7877, 0.8037], ["O", 0.7511, 0.5129, 0.8077], ["O", 0.7802, 0.8468, 0.5795], ["Al", 0.4906, 0.0775, 0.8179], ["Al", 0.1912, 0.4888, 0.5426], ["O", 0.9117, 0.8521, 0.835], ["O", 0.2658, 0.6451, 0.88], ["O", 0.6915, 0.7573, 0.7712], ["O", 0.8316, 0.9391, 0.455], ["O", 0.597, 0.5984, 0.5551], ["Al", 0.3877, 0.4983, 0.709], ["Al", 0.3681, 0.5142, 0.8538], ["Al", 0.6623, 0.1589, 0.5691], ["O", 0.7522, 0.2475, 0.4561], ["O", 0.1895, 0.664, 0.5568], ["O", 0.5837, 0.497, 0.9516], ["O", 0.2784, 0.1709, 0.5741], ["O", 0.7533, 0.7446, 0.9758], ["Al", 0.5985, 0.3216, 0.7436], ["O", 0.2352, 0.4054, 0.8364], ["O", 0.455, 0.53, 0.6547], ["O", 0.3972, 0.7535, 0.4908], ["Y", 0.4096, 0.2921, 0.6274], ["Y", 0.6577, 0.5916, 0.6246], ["Y", 0.5977, 0.8184, 0.5415], ["O", 0.9962, 0.6046, 0.783], ["O", 0.1816, 0.4089, 0.9366], ["O", 0.472, 0.6347, 0.8248], ["O", 0.7573, 0.3596, 0.8906]]}, "structure_after_r2scan": {"lattice_angstrom": [[8.708, 4.354, 0.0], [-4.354, 8.708, 0.0], [0.0, 0.0, 30.172]], "sites_fractional": [["Si", 0.9754, 0.9985, 0.4322], ["Si", 0.3285, 0.106, 0.4383], ["Si", 0.1685, 0.3976, 0.4392], ["Si", 0.5297, 0.4954, 0.4378], ["Si", 0.4314, 0.7945, 0.4384], ["Si", 0.7058, 0.9008, 0.4246], ["Si", 0.6143, 0.2018, 0.4277], ["Si", 0.8887, 0.2951, 0.4279], ["Si", 0.803, 0.6019, 0.4266], ["Si", 0.0752, 0.7054, 0.4347], ["C", 0.2494, 0.2511, 0.4033], ["C", 0.3535, 0.9452, 0.4028], ["C", 0.4541, 0.643, 0.4011], ["C", 0.5557, 0.3531, 0.3962], ["C", 0.6533, 0.0512, 0.3927], ["C", 0.7511, 0.7492, 0.392], ["C", 0.8485, 0.4486, 0.3939], ["C", 0.9442, 0.1477, 0.3941], ["C", 0.044, 0.8532, 0.3968], ["C", 0.146, 0.5522, 0.401], ["Si", 0.101, 0.1983, 0.3622], ["Si", 0.2005, 0.8996, 0.3633], ["Si", 0.2997, 0.5989, 0.3639], ["Si", 0.3991, 0.3027, 0.3627], ["Si", 0.4983, 0.999, 0.3608], ["Si", 0.598, 0.6972, 0.3601], ["Si", 0.6998, 0.4008, 0.3588], ["Si", 0.8008, 0.1, 0.3578], ["Si", 0.9015, 0.8012, 0.3587], ["Si", 0.0016, 0.5004, 0.3606], ["C", 0.15, 0.05, 0.3247], ["C", 0.45, 0.15, 0.3247], ["C", 0.35, 0.45, 0.3247], ["C", 0.65, 0.55, 0.3247], ["C", 0.55, 0.85, 0.3247], ["C", 0.85, 0.95, 0.3247], ["C", 0.75, 0.25, 0.3247], ["C", 0.05, 0.35, 0.3247], ["C", 0.95, 0.65, 0.3247], ["C", 0.25, 0.75, 0.3247], ["Si", 0.0, 0.0, 0.2886], ["Si", 0.3, 0.1, 0.2886], ["Si", 0.2, 0.4, 0.2886], ["Si", 0.5, 0.5, 0.2886], ["Si", 0.4, 0.8, 0.2886], ["Si", 0.7, 0.9, 0.2886], ["Si", 0.6, 0.2, 0.2886], ["Si", 0.9, 0.3, 0.2886], ["Si", 0.8, 0.6, 0.2886], ["Si", 0.1, 0.7, 0.2886], ["C", 0.25, 0.25, 0.2525], ["C", 0.35, 0.95, 0.2525], ["C", 0.45, 0.65, 0.2525], ["C", 0.55, 0.35, 0.2525], ["C", 0.65, 0.05, 0.2525], ["C", 0.75, 0.75, 0.2525], ["C", 0.85, 0.45, 0.2525], ["C", 0.95, 0.15, 0.2525], ["C", 0.05, 0.85, 0.2525], ["C", 0.15, 0.55, 0.2525], ["Si", 0.1, 0.2, 0.2165], ["Si", 0.2, 0.9, 0.2165], ["Si", 0.3, 0.6, 0.2165], ["Si", 0.4, 0.3, 0.2165], ["Si", 0.5, 1.0, 0.2165], ["Si", 0.6, 0.7, 0.2165], ["Si", 0.7, 0.4, 0.2165], ["Si", 0.8, 0.1, 0.2165], ["Si", 0.9, 0.8, 0.2165], ["Si", 1.0, 0.5, 0.2165], ["C", 0.15, 0.05, 0.1804], ["C", 0.45, 0.15, 0.1804], ["C", 0.35, 0.45, 0.1804], ["C", 0.65, 0.55, 0.1804], ["C", 0.55, 0.85, 0.1804], ["C", 0.85, 0.95, 0.1804], ["C", 0.75, 0.25, 0.1804], ["C", 0.05, 0.35, 0.1804], ["C", 0.95, 0.65, 0.1804], ["C", 0.25, 0.75, 0.1804], ["Si", 0.0, 0.0, 0.1443], ["Si", 0.3, 0.1, 0.1443], ["Si", 0.2, 0.4, 0.1443], ["Si", 0.5, 0.5, 0.1443], ["Si", 0.4, 0.8, 0.1443], ["Si", 0.7, 0.9, 0.1443], ["Si", 0.6, 0.2, 0.1443], ["Si", 0.9, 0.3, 0.1443], ["Si", 0.8, 0.6, 0.1443], ["Si", 0.1, 0.7, 0.1443], ["C", 0.25, 0.25, 0.1082], ["C", 0.35, 0.95, 0.1082], ["C", 0.45, 0.65, 0.1082], ["C", 0.55, 0.35, 0.1082], ["C", 0.65, 0.05, 0.1082], ["C", 0.75, 0.75, 0.1082], ["C", 0.85, 0.45, 0.1082], ["C", 0.95, 0.15, 0.1082], ["C", 0.05, 0.85, 0.1082], ["C", 0.15, 0.55, 0.1082], ["Si", 0.1013, 0.2034, 0.0724], ["Si", 0.1976, 0.9012, 0.074], ["Si", 0.2972, 0.5987, 0.0697], ["Si", 0.4031, 0.2999, 0.0697], ["Si", 0.5024, 0.9977, 0.0736], ["Si", 0.6, 0.6987, 0.0734], ["Si", 0.6965, 0.3993, 0.0708], ["Si", 0.7977, 0.1011, 0.0722], ["Si", 0.9003, 0.8006, 0.0732], ["Si", 0.0039, 0.5022, 0.0704], ["C", 0.1487, 0.0513, 0.0388], ["C", 0.4551, 0.1427, 0.0364], ["C", 0.3527, 0.4476, 0.0279], ["C", 0.6482, 0.5531, 0.0368], ["C", 0.5502, 0.8476, 0.0384], ["C", 0.8497, 0.9503, 0.0383], ["C", 0.7445, 0.2475, 0.0335], ["C", 0.0574, 0.351, 0.0327], ["C", 0.9505, 0.6552, 0.036], ["C", 0.243, 0.7559, 0.037], ["Si", 0.9943, 0.0145, 0.0037], ["Si", 0.3038, 0.0834, 0.0056], ["Si", 0.2095, 0.3695, 0.9909], ["Si", 0.5039, 0.5336, 0.9955], ["Si", 0.3949, 0.8089, 0.0046], ["Si", 0.7051, 0.8846, 0.0038], ["Si", 0.6035, 0.1653, 0.9962], ["Si", 0.899, 0.3027, 0.0011], ["Si", 0.8001, 0.598, 0.0018], ["Si", 0.088, 0.7329, 0.0], ["O", 0.9281, 0.9553, 0.6572], ["O", 0.0937, 0.5367, 0.6375], ["Al", 0.9104, 0.9538, 0.5955], ["Al", 0.0117, 0.3833, 0.6182], ["O", 0.3827, 0.0401, 0.6444], ["Al", 0.9093, 0.4295, 0.7678], ["O", 0.1162, 0.6415, 0.9585], ["Y", 0.087, 0.9917, 0.7872], ["O", 0.55, 0.4698, 0.7472], ["O", 0.2085, 0.8378, 0.6392], ["O", 0.653, 0.0793, 0.6232], ["Y", 0.0785, 0.1559, 0.5338], ["O", 0.2818, 0.0788, 0.4896], ["O", 0.4813, 0.4277, 0.4837], ["O", 0.0759, 0.366, 0.5645], ["O", 0.1803, 0.9844, 0.7192], ["O", 0.0461, 0.0606, 0.4738], ["O", 0.6725, 0.5662, 0.4571], ["O", 0.3488, 0.9475, 0.9764], ["Al", 0.144, 0.5591, 0.9103], ["O", 0.2599, 0.2093, 0.9729], ["O", 0.4718, 0.3689, 0.8787], ["O", 0.9646, 0.3362, 0.8164], ["O", 0.3849, 0.9616, 0.7865], ["O", 0.0186, 0.4466, 0.7171], ["Al", 0.3974, 0.0577, 0.5328], ["O", 0.8556, 0.4524, 0.9777], ["Al", 0.5409, 0.9452, 0.6417], ["Al", 0.1553, 0.6639, 0.7529], ["Y", 0.8064, 0.2043, 0.6686], ["O", 0.8618, 0.1172, 0.5691], ["O", 0.5735, 0.0313, 0.5375], ["O", 0.2265, 0.4373, 0.4871], ["Al", 0.0924, 0.8929, 0.6796], ["O", 0.9328, 0.645, 0.4566], ["O", 0.3618, 0.4357, 0.5733], ["O", 0.8179, 0.6446, 0.6744], ["Al", 0.7818, 0.8736, 0.8044], ["Al", 0.8675, 0.4344, 0.8546], ["O", 0.8006, 0.3104, 0.7369], ["O", 0.0179, 0.3389, 0.4584], ["O", 0.2934, 0.6001, 0.7238], ["Y", 0.3107, 0.6459, 0.6226], ["O", 0.6608, 0.0184, 0.9755], ["Al", 0.1326, 0.2786, 0.813], ["Al", 0.9864, 0.5878, 0.6812], ["O", 0.0491, 0.7387, 0.7095], ["O", 0.3102, 0.3218, 0.6943], ["Al", 0.1312, 0.3029, 0.706], ["Y", 0.3992, 0.0657, 0.7232], ["Al", 0.2532, 0.9794, 0.6028], ["Y", 0.778, 0.8393, 0.7088], ["Y", 0.3866, 0.8181, 0.8421], ["O", 0.1479, 0.7764, 0.4757], ["Al", 0.6109, 0.3607, 0.9156], ["Al", 0.2547, 0.7712, 0.5202], ["Al", 0.0291, 0.6875, 0.8302], ["O", 0.9984, 0.5624, 0.8731], ["Y", 0.3081, 0.2117, 0.8932], ["O", 0.0469, 0.2467, 0.6569], ["Al", 0.627, 0.5866, 0.7873], ["O", 0.5793, 0.9319, 0.6981], ["O", 0.4838, 0.1532, 0.4561], ["O", 0.3371, 0.8937, 0.5555], ["O", 0.0835, 0.9818, 0.5798], ["O", 0.1368, 0.2214, 0.7579], ["O", 0.5271, 0.7824, 0.6159], ["O", 0.1511, 0.1274, 0.8435], ["O", 0.8314, 0.3915, 0.628], ["O", 0.5489, 0.2327, 0.9512], ["O", 0.593, 0.2968, 0.5694], ["Al", 0.5168, 0.4356, 0.5399], ["O", 0.6353, 0.9352, 0.8288], ["O", 0.5812, 0.8583, 0.4573], ["O", 0.8691, 0.9667, 0.7607], ["O", 0.0417, 0.8801, 0.976], ["O", 0.9492, 0.1563, 0.9762], ["O", 0.4205, 0.0429, 0.8682], ["O", 0.4346, 0.677, 0.9756], ["O", 0.578, 0.243, 0.6898], ["O", 0.5355, 0.1876, 0.7783], ["O", 0.181, 0.7695, 0.8025], ["O", 0.7694, 0.4935, 0.8069], ["O", 0.7973, 0.8263, 0.578], ["Al", 0.513, 0.0592, 0.8179], ["Al", 0.2083, 0.4693, 0.5429], ["O", 0.9318, 0.8339, 0.8336], ["O", 0.2797, 0.6309, 0.8788], ["O", 0.7104, 0.7367, 0.7702], ["O", 0.8334, 0.9393, 0.4555], ["O", 0.6088, 0.5807, 0.5557], ["Al", 0.4093, 0.4742, 0.7086], ["Al", 0.3812, 0.4999, 0.8523], ["Al", 0.6832, 0.1393, 0.5682], ["O", 0.7514, 0.2479, 0.4565], ["O", 0.208, 0.6441, 0.5569], ["O", 0.584, 0.4937, 0.9517], ["O", 0.3017, 0.1477, 0.5737], ["O", 0.7528, 0.7439, 0.9766], ["Al", 0.623, 0.3002, 0.7437], ["O", 0.2526, 0.3869, 0.8353], ["O", 0.4769, 0.5066, 0.6544], ["O", 0.4007, 0.7377, 0.4884], ["Y", 0.4346, 0.2681, 0.6268], ["Y", 0.6793, 0.5707, 0.6238], ["Y", 0.6143, 0.7986, 0.5403], ["O", 0.0171, 0.5842, 0.7828], ["O", 0.19, 0.4053, 0.9372], ["O", 0.489, 0.6176, 0.8236], ["O", 0.7696, 0.3553, 0.8924]]}, "definitions": "The barrier for holes is the channel's valence edge less the insulator's, and that for electrons is the insulator's conduction edge less the channel's. By our own rule, the glass's valence edge passes over one filled level for every 20 anions, which in oxides usually puts it 0.2 to 0.7 eV under the highest, and with nitrogen can put it further. Its conduction edge passes over up to as many empty levels that are spread over fewer than ten atoms.", "run_times": ["r²SCAN and HSE06 on the channel's crystal in our DFT code (8 atoms): 9 s on 16 vCPUs (AMD EPYC).", "melt, quench and vibrations of the glass with PET-MAD, 6 runs (115 atoms): 1,015 to 2,264 s each on 4 vCPUs (AMD EPYC, Intel Xeon).", "r²SCAN relaxation of the glass in our DFT code, 6 runs (115 atoms): 102 to 998 s each on 16 vCPUs (AMD EPYC, Intel Xeon).", "levels of the glass in our DFT code, once with HSE06 and twice with dielectric-dependent PBE0, 6 runs (115 atoms): 194 to 282 s each on 16 vCPUs (AMD EPYC, Intel Xeon).", "melt and quench of the insulator on the channel with PET-MAD, 10 runs (240 atoms): 453 to 1,575 s each on 16 vCPUs (AMD EPYC, Intel Xeon).", "r²SCAN relaxation of the stack in our DFT code, 10 runs (240 atoms): 89 to 199 s each on 16 vCPUs (Intel Xeon)."]}